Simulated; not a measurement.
{"formula": "Sc3Fe", "space_group": "Pnma", "property": "orbital make-up of the electronic states", "method": {"name": "r²SCAN, with Löwdin's projections of the states", "program": "our DFT code", "known_error": "In our tests on 61 crystals, our DFT code and VASP agreed within 0.05 eV on a centre and 1 point on a share nine times in ten, but another choice of orbitals often changes a share by 10 to 60% of itself, and typically moves a centre by 0.1 eV, or by 0.3 for an early metal's d and 0.7 for a metal's p."}, "notes": ["Our DFT code projects the states on free atoms' orbitals, made orthogonal by Löwdin's method, and our own script averages over energy, so counts and shares are approximate.", "A shell's centre is the mean energy of the middle 80% of its filled states, over all its element's atoms, and its marks are the means around their 10% and 90% points. Its count includes its share of the bonds, so a formally empty shell has one too.", "Energies are from the Fermi level, and states are counted down to −12 eV, or −17 for Sc 3d. A shell may have gaps between its marks, so its centre is a mean and needn't be a level. Weight in a distant band can pull a mark far out, and the centre too.", "Densities of states are of both spins, and are converged to about 5%, except beside narrow peaks and in dips. Those at the Fermi level are averaged over about 0.1 eV, so beside a steep edge they take in its tail.", "The rest of the states lies in shells that aren't named, such as most elements' outer s, or in no orbital, as between the atoms. Most metals' empty p shells aren't projected on, so their neighbours' counts and shares take in part of that weight.", "The d shell of Sc is wide enough to take in part of the neighbours' states, so its weight in the filled states and at the Fermi level can be too high.", "The remaining notes are on the crystal's structure and ground state.", "r²SCAN puts the magnetic metals Cr, Fe and Co too low in energy beside many of their compounds, so one that has been made can seem unstable, most of all where that element is among its competing phases.", "r²SCAN can give a metal moments that are too large, or that the real one lacks, and can choose the wrong order."], "structure": {"cell": {"a": 6.523, "b": 8.524, "c": 5.979}, "sites": [["Sc", "4c", 0.0312, 0.25, 0.1086], ["Sc", "8d", 0.1859, 0.0501, 0.6727], ["Fe", "4c", 0.4025, 0.25, 0.9588]], "relaxed_in": "r²SCAN", "starting_structure": "a calculated one from the Alexandria database"}, "values": {"filled_shells": {"Sc 3d": {"electrons_per_atom": 1.9, "centre_eV": -1.24, "lower_mark_eV": -2.8, "upper_mark_eV": -0.3}, "Fe 3d": {"electrons_per_atom": 6.9, "centre_eV": -2.07, "lower_mark_eV": -2.9, "upper_mark_eV": -0.6}}, "states_at_the_fermi_level_per_eV_per_atom": 0.55, "mean_states_per_eV_per_atom_in_ranges_from_the_fermi_level": {"−1.5 to 0 eV": 1.16, "−0.3 to 0 eV": 0.67, "0 to 0.3 eV": 0.93, "0 to 1.5 eV": 1.31}, "shares_at_the_fermi_level_percent": {"Sc 3d": 60, "Fe 3d": 23, "the rest": 18}, "states_at_the_fermi_level_per_eV_per_atom_of_its_element": {"Sc 3d": 0.44, "Fe 3d": 0.5}}, "ground_state": {"method": "r²SCAN", "program": "our DFT code", "energy_above_hull_meV_per_atom": 111, "magnetic_order": "antiferromagnetic"}, "notes_on_the_results": {"notes": ["Within 1.5 eV of the Fermi level the density of states, per eV and atom and averaged over about 0.1 eV, is highest (2.12) at +1.45 eV. Within 1.5 eV of the Fermi level it is lowest (0.51) at −0.05 eV.", "The remaining notes are on the crystal's structure and ground state.", "Another structure of this formula, one built by analogy in space group Pnma too but with its atoms arranged differently, lies 15 meV per atom below the crystal."]}, "run_times": {"this_property": ["Our DFT code, r²SCAN single point with density of states (16 atoms, 144 k-points, 880-point k-mesh for the density of states, spin-polarised): 4.5 min on 16 vCPUs (AMD EPYC)."]}}